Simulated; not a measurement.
{"formula": "Ca2YGa8", "space_group": "Immm", "property": "surface energy and work function", "of": {"face": "(1 1 4)", "termination": "Ga, with Ga at 0.20 Å, Ga at 0.37 Å and Ca at 0.51 Å beneath it as cut"}, "method": {"name": "r²SCAN on a slab", "program": "dft", "known_error": "In our r²SCAN tests, work functions were 0.2 eV too low on average and up to 0.7 (37 faces of 16 crystals), and five elements' mean surface energies within 21% of measurement; compounds' are untested."}, "notes": ["The surface stress is rough: in our test on one face of a metal, it went from 0.8 to 1.9 N/m with the mesh and the thickness.", "The slab is bare and stoichiometric. A learned potential (PET-OMat) chose its cut and starting positions, from which r²SCAN relaxed it. A reconstruction may have been missed, and no other thickness was tried."], "structure": {"cell": {"a": 4.236, "b": 4.249, "c": 25.322}, "sites": [["Ca", "4i", 0, 0, 0.1436], ["Y", "2b", 0, 0.5, 0.5], ["Ga", "4i", 0, 0, 0.3093], ["Ga", "4i", 0, 0, 0.4062], ["Ga", "4j", 0.5, 0, 0.2501], ["Ga", "4j", 0.5, 0, 0.4526]], "relaxed_in": "r²SCAN", "starting_structure": "a calculated one, made by putting other elements into a structure from the Materials Project or the Crystallography Open Database and relaxing it with the learned potential PET-OMat", "slab": {"atoms": 44, "thickness_A": 10.8, "surface_cell": {"a": 6.0, "b": 14.32, "gamma": 78.0}}}, "values": {"surface_energy_J_per_m2": 0.83, "work_function_eV": 3.96, "tensile_surface_stress_averaged_over_directions_N_per_m": 1.3, "outer_atoms_move_out_from_slab_middle_A": {"Ga": -0.26}}, "ground_state": {"method": "r²SCAN", "program": "dft", "energy_above_hull_meV_per_atom": 4, "magnetic_order": "none"}, "notes_on_the_results": {"notes": ["The cut breaks 16.7 Ca–Ga (3.23 to 3.43 Å), 9.5 Ga–Ga (2.42 to 3.00 Å) and 7.1 Y–Ga (3.19 to 3.23 Å) bonds per nm², for the two new faces together."]}, "run_times": {"this_property": ["The learned potential PET-OMat, first guess at the structure, which DFT may not use (11 atoms): 11 s on 4 vCPUs (Intel Xeon).", "The learned potential PET-OMat, screening and relaxations of candidate slabs, 3 runs (at most 112 atoms): from 64 s (1 face) to 5.0 min (14 faces) on 16 vCPUs, summing to 7.8 min.", "r²SCAN relaxation in a fixed cell, 3 runs (cell with vacuum): from 53 s (55 atoms, 18 k-points, 6 steps) to 7.2 min (110 atoms, 10 k-points, 11 steps) on 16 vCPUs, summing to 10 min.", "r²SCAN single point, 6 runs: from 43 s (11 atoms, 960 k-points) to 3.8 min (110 atoms, 21 k-points, cell with vacuum) on 16 vCPUs, summing to 10 min.", "Together these used 7.5 vCPU-hours.", "These runs were for 3 cuts of its faces together."]}}